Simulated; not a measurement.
{"formula": "Ag3Mn(IO3)6", "space_group": "P-1", "property": "refractive index and optical absorption", "method": {"name": "r²SCAN by independent particles, moved to HSE06's gap, without excitons, local fields, phonons or spin–orbit coupling", "program": "dft", "known_error": "We have no test on magnets, and in our tests on 54 other crystals with direct gaps over 1.2 eV, it missed the refractive index measured below the gap by 3% on average."}, "notes": ["The onsets share the error of HSE06's gap. In our tests on 44 magnetic insulators of 3d metals, HSE06 missed the measured gap, mostly an edge of absorption, by 0.7 eV on average, and was usually too wide.", "Coordinates of k are in the reciprocal axes of the conventional cell.", "The remaining notes are on the crystal's structure and ground state.", "r²SCAN can choose the wrong magnetic order, or give one to a crystal that really has none."], "caution": "Some of these results are doubtful; see the notes after them.", "structure": {"cell": {"a": 6.612, "b": 6.886, "c": 10.017, "alpha": 73.5, "beta": 72.42, "gamma": 81.81}, "sites": [["Ag", "1a", 0, 0, 0], ["Ag", "2i", 0.4274, 0.0394, 0.2037], ["Mn", "1h", 0.5, 0.5, 0.5], ["I", "2i", 0.1312, 0.5467, 0.2972], ["I", "2i", 0.1978, 0.9709, 0.602], ["I", "2i", 0.2774, 0.428, 0.8877], ["O", "2i", 0.0007, 0.6296, 0.0863], ["O", "2i", 0.0372, 0.1628, 0.3679], ["O", "2i", 0.1512, 0.8182, 0.2552], ["O", "2i", 0.2449, 0.4627, 0.4575], ["O", "2i", 0.2541, 0.8563, 0.7764], ["O", "2i", 0.349, 0.1693, 0.9715], ["O", "2i", 0.3504, 0.399, 0.7003], ["O", "2i", 0.3672, 0.472, 0.1665], ["O", "2i", 0.398, 0.8266, 0.4903]], "relaxed_in": "r²SCAN", "starting_structure": "a measured one from the Crystallography Open Database"}, "values": {"refractive_index_at_long_wavelengths": 2.13, "electronic_permittivity": 4.53, "refractive_index_at_589_nm": 2.22, "refractive_index_at_589_nm_by_polarisation": {"at 7° from b": 2.11, "at 35° from a": 2.22, "at 29° from c": 2.33}, "birefringence_at_long_wavelengths": 0.16, "birefringence_at_589_nm": 0.225, "abbe_number": null, "onset_of_direct_absorption_at_1_per_μm_eV": 2.59, "onset_above_band_gap_eV": 0.15, "onset_of_direct_absorption_at_10_per_μm_eV": 4.38, "direct_absorption_at_589_nm_per_μm": 0, "efficiency_of_an_ideal_solar_cell_0.5_μm_thick_by_direct_absorption_percent": 10.1}, "ground_state": {"method": "r²SCAN", "program": "dft", "energy_above_hull_meV_per_atom": 10, "magnetic_order": "ferromagnetic", "kind_of_order_is_decided_in_this_method": false}, "notes_on_the_results": {"notes": ["Every transition is moved up by 1.31 eV, which makes the least direct gap 2.50 eV, as in HSE06. The band gap in HSE06 is 2.44 eV, and without phonons nothing is absorbed between the two.", "The transition across r²SCAN's least direct gap, at a point near k = (0.29, 0.35, −0.21), is forbidden or nearly so: its Kane energy 2|p|²/m is under 0.01 eV. The first transition at that point whose mean Kane energy is 1 eV or more lies 2.54 eV higher.", "Some polarisation reaches 1 per μm at 2.51 eV, and at 2.84 eV all of them do, a spread of 0.33 eV. The first polarisation lies at 31° from c and the last at 23° from b, 81° apart.", "Up to 9 eV, the mean ε₂, smoothed by 0.1 eV, has peaks of 0.85 at 2.9 eV and 5.9 at 6.5 eV.", "The mean index rises by 0.1380 from 656 to 486 nm, for an Abbe number of 8.9, which doesn't count, since the crystal absorbs at or near those wavelengths.", "Sunlight (AM1.5G) offers 6.9 mA/cm² above the band gap of 2.44 eV, of which a film 500 nm thick on a mirror, with no reflection at its front, absorbs 5.2 by direct transitions. With only the radiative loss of a perfect absorber with that gap, a film's efficiency would be 10.1%. That is as uncertain as the absorption near the edge.", "The shift exceeds the gap that it corrects, so the strength of the absorption near the edge is uncertain. Where that absorption is strong, the index is uncertain too, even at long wavelengths. In a magnet one shift for all transitions is crude, and those within an ion's own shell, which colour many such crystals, are missing. If p, d or f levels of I form a band edge, spin–orbit coupling mixes them, which can brighten a weak or forbidden transition, though not one that parity forbids, and can shrink the spread between polarisations.", "The remaining notes are on the crystal's structure and ground state.", "The magnetic order is undecided, since the lowest states are too close to rank with confidence.", "Without a U, the gap in r²SCAN of a compound with moments on an open d shell can be several times too narrow."]}, "run_times": {"this_property": ["HSE06 single point with band energies (28 atoms, 18 k-points, bands at 9 k-points, spin-polarised): 92 s on 16 vCPUs (AMD EPYC).", "r²SCAN single point with independent-particle optics (28 atoms, 120 k-points, 236 bands, k·p interpolation between the k-points, spin-polarised): 3.8 min on 16 vCPUs (AMD EPYC).", "r²SCAN single point with independent-particle optics (28 atoms, 120 k-points, 1 k-point for the optics, 42 empty bands, spin-polarised): 3.5 min on 16 vCPUs (AMD EPYC).", "Together these used 2.4 vCPU-hours."]}}